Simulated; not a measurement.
{"formula": "Na2YMoO4(PO4)", "space_group": "Ibca", "property": "spin–orbit splittings at the band edges", "method": {"name": "r²SCAN with spin–orbit coupling", "program": "dft", "known_error": "In our tests on 11 semiconductors with no atom heavier than tellurium, r²SCAN's split-off energies were typically 5% under the measured ones (in Carrier and Wei, arXiv:cond-mat/0403409), while its gaps are usually too narrow, and its spin splittings have had only one test against measurement (Sakano et al., arXiv:1205.3005)."}, "notes": ["The bands, and so the gap, were made self-consistent with spin–orbit coupling, with no atom moved.", "The crystal has an inversion, which with time reversal keeps every level twofold, so no band's spins are split.", "Coordinates of k are in the reciprocal axes of the conventional cell.", "The remaining notes are on the crystal's structure and ground state.", "In a wide-gap oxide of Ti, V, Nb, Ta, Mo or W, the gap in r²SCAN is typically 0 to 15% below the measured edge of absorption, by our tests."], "values": {"r²SCAN_gap_without_the_coupling_eV": 4.64, "r²SCAN_gap_with_the_coupling_eV": 4.64, "valence_top_at": "zone-boundary point k = (0, 0, 1)", "conduction_bottom_at": "zone-boundary point k = (0, 0, 1)", "valence_spin_splitting_meV": 0, "valence_spin_splitting_coefficient_α_eV_Å": 0, "conduction_spin_splitting_meV": 0, "conduction_spin_splitting_coefficient_α_eV_Å": 0}, "structure": {"cell": {"a": 6.89, "b": 12.099, "c": 17.914}, "sites": [["Na", "16f", 0.0089, 0.0515, 0.154], ["Y", "8d", 0.25, 0.3212, 0], ["Mo", "8e", 0, 0.25, 0.3212], ["P", "8d", 0.25, 0.0684, 0], ["O", "16f", 0.0377, 0.1302, 0.7679], ["O", "16f", 0.075, 0.1474, 0.0075], ["O", "16f", 0.2088, 0.2276, 0.378], ["O", "16f", 0.2384, 0.0072, 0.5686]], "relaxed_in": "r²SCAN", "starting_structure": "a calculated one from the Materials Project"}, "ground_state": {"method": "r²SCAN", "program": "dft", "energy_above_hull_meV_per_atom": 22, "magnetic_order": "none"}, "notes_on_the_results": {"notes": ["Without the coupling, neither edge is a threefold level that lies clear of the other bands, so no split-off energy is given."]}, "run_times": {"this_property": ["r²SCAN+SOC single point with band energies (52 atoms, 16 k-points, with a search for the band edges over many further k-points): 57 s on 16 vCPUs (AMD EPYC)."]}}